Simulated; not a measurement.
{"formula": "LaMgCu", "space_group": "P-62m", "property": "electric field gradients and quadrupole couplings", "method": {"name": "r²SCAN", "program": "dft", "known_error": "In our tests on 74 crystals, 83 quadrupole couplings of various elements lay typically 10% from the measured ones, and within 25% four times in five, though small ones can be far off."}, "notes": ["The gradients are for atoms at rest. Vzz is the tensor's principal value of largest size. A coupling is the size of eQVzz/h, for the isotope's tabulated quadrupole moment Q (Stone, IAEA, INDC(NDS)-0833, 2021). A site's number counts its element's sites in the structure's order."], "caution": "Some of these results are doubtful; see the notes after them.", "values": {"sites": {"La": {"Vzz_1e21_V_per_m2": 0.88, "asymmetry": 0.55, "isotope": "139La", "quadrupole_coupling_size_MHz": 4.4, "highest_NQR_line_MHz": 0.914}, "Mg": {"Vzz_1e21_V_per_m2": -0.28, "asymmetry": 0.58, "isotope": "25Mg", "quadrupole_coupling_size_MHz": 1.37, "highest_NQR_line_MHz": 0.389}, "Cu1": {"Vzz_1e21_V_per_m2": 0.34, "asymmetry": 0.0, "Vzz_axis": "along c", "isotope": "63Cu", "quadrupole_coupling_size_MHz": 1.83, "highest_NQR_line_MHz": 0.916}, "Cu2": {"Vzz_1e21_V_per_m2": 5.67, "asymmetry": 0.0, "Vzz_axis": "along c", "isotope": "63Cu", "quadrupole_coupling_size_MHz": 30.1, "highest_NQR_line_MHz": 15.1}}}, "structure": {"cell": {"a": 7.801, "c": 4.079}, "sites": [["La", "3f", 0.4201, 0, 0], ["Mg", "3g", 0.7683, 0, 0.5], ["Cu", "1a", 0, 0, 0], ["Cu", "2d", "1/3", "2/3", 0.5]], "relaxed_in": "r²SCAN", "starting_structure": "a calculated one from the Materials Project"}, "ground_state": {"method": "r²SCAN", "program": "dft", "energy_above_hull_meV_per_atom": 9, "magnetic_order": "none"}, "notes_on_the_results": {"notes": ["At Cu1, a coarser mesh of k-points changes the gradient by 7%.", "By Löwdin's projections, Cu1's d orbitals hold 9.81 electrons, and dxy + dx²−y² − (dxz + dyz)/2 − dz² is −0.02, with z along the axis of Vzz; Cu2's d orbitals hold 9.71 electrons, and dxy + dx²−y² − (dxz + dyz)/2 − dz² is +0.02, with z along the axis of Vzz. These counts move charge from anions to cations, so they compare only between sites with like neighbours, and to about 0.03 electron. A positive imbalance makes Vzz more positive, but uneven p orbitals, which aren't counted, often outweigh it.", "At La and Mg, a coarser mesh of k-points may change the gradient by up to a quarter, or by 0.04 × 10²¹ V/m² where it is small."]}, "run_times": {"this_property": ["r²SCAN single point with electric field gradients (9 atoms, 2,420 k-points): 35 s on 16 vCPUs (AMD EPYC).", "r²SCAN single point with electric field gradients (9 atoms, 1,024 k-points): 64 s on 4 vCPUs (AMD EPYC).", "r²SCAN single point (9 atoms, 588 k-points): 47 s on 4 vCPUs (AMD EPYC).", "Together these used 17 vCPU-minutes."]}}